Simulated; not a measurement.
{"title": "On GaF₃(01-12) at its fivefold site, one Ga atom takes 1 N₂H₄", "sort": "ligand addition", "process": "A model of a step in thermal atomic layer etching. Materials and reagents are varied systematically, so this pair needn't be a known or workable etch.", "surface": "GaF₃(01-12) at its fivefold site. The reacting atom is one of the top Ga atoms, chosen for its low coordination. It starts with 5 F as neighbours, of which no F is terminal.", "notation": "Each energy is that of its equation's right side less the left, so it's negative where energy is released. What isn't in square brackets is a gas.", "series": [{"series": "On fluorides and fluorinated surfaces, a metal atom takes 1 N₂H₄", "what_changes": "the surface", "here": "GaF₃(01-12) at its fivefold site"}, {"series": "On GaF₃(01-12) at its fivefold site, one Ga atom takes 1 of a neutral base", "what_changes": "the ligand", "here": "N₂H₄"}, {"series": "On GaF₃(01-12) at its fivefold site, one Ga atom takes one N₂H₄ after another", "what_changes": "their number", "here": 1}], "method": {"slab": "The slab was cut from the crystal, at r²SCAN+rVV10's lattice, as a stoichiometric and nonpolar one whose ending the learned potential PET-MAD chose. Both its sides were relaxed in r²SCAN+rVV10 before its lowest atoms were held. For this record DFT relaxed all but the 56 held atoms of the slab's 192 (Ga₄₈F₁₄₄), in a periodic cell of 14.21 by 14.21 Å at 86° (2.01 nm²) that is 30 Å high.", "dft": "Plane-wave PAW DFT in our DFT code, with a cutoff of 570 eV (around which the plane waves fade out), the Γ point alone, Gaussian smearing of 0.02 eV and a dipole correction. Each gas is one molecule in a box, at the same cutoff. Structures were converged on r²SCAN+rVV10's own forces, to 0.03 eV/Å unless a doubt says otherwise, by our optimiser, in which a learned potential only chooses the next point. Each energy is then a single point with a search for lower electronic states, magnetic ones included. The values in HSE06-D3(BJ), rev-vdW-DF2, RPBE and ωB97M-V are such single points on r²SCAN+rVV10's structures, and not those methods' own minima or saddles. RPBE has no dispersion term, so can put a state that dispersion binds, as it does a large adsorbed molecule, far too high.", "search": "Each changed surface was searched with the potential PET-MAD-S 1.6, learned from r²SCAN without spin, with D3(BJ) added, in 144 to 480 relaxations from random starts, short hot dynamics, ligands placed anew and hops of anions. Only forms in which every ligand is whole and bonded to the reacting atom, and no other metal atom has moved by over 1.6 Å, were counted. Those counts include a deeper search, from new starts and with more moves of anions, for the surface without its Ga atom and 3 F. The vacancy was also searched without the limit on moves. More starts were then made from these states' forms and their relatives' (with other ligands, or more or fewer, on this slab or a like one), and most were first relaxed and ranked with a second learned potential. Such a start led DFT to the given form of [the surface without its Ga atom and 3 F, with its other metal atoms free to change sites]. This record's counts and times leave out that ranking, and the starts that weren't kept. Molecules' shapes and spins were searched with the learned potential OrbMol-v2. DFT relaxed the lowest one or few of each, and its own lowest is given. A lower form may exist.", "crystal": "The bulk crystal is GaF₃ in the space group R-3c, relaxed in r²SCAN+rVV10, with a 5×5×5 mesh of k-points."}, "known_errors": ["This sort of step hasn't been checked against measurements on surfaces.", "A search with twice the effort and another seed led DFT to a form of one of the changed surfaces over 0.1 eV lower in 11 of 46 repeated cases (by up to 1.33 eV). Those repeats were made without any deeper search. On halides, slabs with 1.5 to 2.1 times the atoms changed 12 cases' energies by 0.076 eV on average (2.1% of their mean size), and by at most 0.22. VASP, on the same structures and where it found the same total moments, changed 26 cases' energies by 0.035 eV on average (1.3% of their mean size), and by at most 0.18. A finer k-mesh changed 24 cases' energies by 0.007 eV on average (0.2% of their mean size), and by at most 0.08.", "With two or more ligands on the atom, one search alone can miss a far lower form. ", "Molecules and crystals passed our check of the changes between like cases, against measured or tabulated enthalpies, which include the vibrations that these energies lack. r²SCAN+rVV10's mean errors, with their shares of the enthalpies' mean size, were 0.17 eV (5%) for 19 sublimations of halides, 0.10 eV (9%) for 13 gaseous dimers and adducts, 0.31 eV (33%) for 9 gas reactions that each exchange two to four F for Cl (half of it from InF₃ alone) and 0.33 eV (35%) for 4 reactions that form gaseous acetylacetonates. In the first two groups its values mostly lie above the enthalpies. On r²SCAN+rVV10's structures the four shares were 4, 8, 50 and 52% in HSE06-D3(BJ); 11, 10, 39 and 46% in rev-vdW-DF2; 43, 42, 41 and 53% in RPBE; 4, 5, 35 and 24% in ωB97M-V.", "Energies are electronic ones, extrapolated to no smearing, with no zero-point, thermal or entropy terms and no spin–orbit coupling. They hold for this slab and coverage, and the slab's size wasn't varied for this case.", "These are differences between minima. No barrier was calculated, nor any decomposition of the ligands, and each gas is the one written molecule, though some would condense or form larger ones."], "values": [{"quantity": "energy to take up the last ligand", "definition": "[the starting surface] + N₂H₄ → [the surface with 1 N₂H₄ on its Ga atom]", "eV": {"r²SCAN+rVV10": -2.63, "HSE06-D3(BJ)": -2.44, "rev-vdW-DF2": -2.38, "RPBE": -1.59, "ωB97M-V": -2.51}, "agreement": "The 4 methods with dispersion agree on the sign, and span 0.25 eV, or 10% of r²SCAN+rVV10's value. RPBE, without dispersion, has the same sign as r²SCAN+rVV10."}, {"quantity": "energy for the atom to leave with its ligands", "definition": "[the surface with 1 N₂H₄ on its Ga atom] → [the surface without its Ga atom and 3 F] + GaF₃(N₂H₄)", "eV": {"r²SCAN+rVV10": 5.59, "HSE06-D3(BJ)": 4.99, "rev-vdW-DF2": 4.53, "RPBE": 2.59, "ωB97M-V": 5.35}, "agreement": "The 4 methods with dispersion agree on the sign, and span 1.06 eV, or 19% of r²SCAN+rVV10's value. RPBE, without dispersion, has the same sign as r²SCAN+rVV10."}, {"quantity": "energy for the atom to leave as its plain halide", "definition": "[the starting surface] → [the surface without its Ga atom and 3 F] + GaF₃", "eV": {"r²SCAN+rVV10": 4.76, "HSE06-D3(BJ)": 4.23, "rev-vdW-DF2": 3.73, "RPBE": 2.28, "ωB97M-V": 4.55}, "agreement": "The 4 methods with dispersion agree on the sign, and span 1.03 eV, or 22% of r²SCAN+rVV10's value. RPBE, without dispersion, has the same sign as r²SCAN+rVV10."}, {"quantity": "energy of the whole removal from this site", "definition": "[the starting surface] + N₂H₄ → [the surface without its Ga atom and 3 F] + GaF₃(N₂H₄)", "eV": {"r²SCAN+rVV10": 2.96, "HSE06-D3(BJ)": 2.55, "rev-vdW-DF2": 2.14, "RPBE": 0.99, "ωB97M-V": 2.84}, "agreement": "The 4 methods with dispersion agree on the sign, and span 0.82 eV, or 28% of r²SCAN+rVV10's value. RPBE, without dispersion, has the same sign as r²SCAN+rVV10."}, {"quantity": "energy of the vacancy's healing", "definition": "[the surface without its Ga atom and 3 F] → [the surface without its Ga atom and 3 F, with its other metal atoms free to change sites]", "eV": {"r²SCAN+rVV10": -1.06, "HSE06-D3(BJ)": -1.05, "rev-vdW-DF2": -1.06, "RPBE": -1.36, "ωB97M-V": -1.1}, "agreement": "The 4 methods with dispersion agree on the sign, and span 0.05 eV, or 5% of r²SCAN+rVV10's value. RPBE, without dispersion, has the same sign as r²SCAN+rVV10."}, {"quantity": "energy of the whole removal from the bulk crystal", "definition": "[one Ga atom's share of the bulk crystal] + N₂H₄ → GaF₃(N₂H₄)", "eV": {"r²SCAN+rVV10": 1.13, "HSE06-D3(BJ)": 0.84, "rev-vdW-DF2": 0.63, "RPBE": -0.15, "ωB97M-V": 1.05}, "agreement": "The 4 methods with dispersion agree on the sign, and span 0.50 eV, or 44% of r²SCAN+rVV10's value. RPBE, without dispersion, has the opposite sign to r²SCAN+rVV10."}], "notes": ["The energies of leaving and removal are to the vacancy at the atom's own site. Adding the energy of healing gives them once its neighbours have moved."], "states": {"about": "All of these are r²SCAN+rVV10's, unless a key names another method. An atom's number is its place in the cell, and a bonded neighbour is any atom within about 1.3 times the sum of the covalent radii. A slab's gap and edges are those of the whole thin slab at its k-points, surface states and underside included, so they aren't the material's own. Where a molecule has no bound empty level, its LUMO is a state of its box. The dipole is the whole cell's, and is positive where its positive end is on top. Numbers differ from state to state. Positions are those of the reacting atom, its ligands and their bonded neighbours, or of the atoms around a vacancy, with the vacuum along +z.", "each": [{"state": "the starting surface", "formula": "Ga₄₈F₁₄₄", "bonded_neighbours_Å": {"Ga44": "F173 1.83, F96 1.84, F172 1.84, F171 1.85, F175 1.85"}, "bonds_that_tie_it_to_the_surface_Å": {"Ga44": [1.83, 1.84, 1.84, 1.85, 1.85]}, "bader_charges_e": {"Ga44": 2.23}, "gap_eV": {"r²SCAN+rVV10": 4.49, "HSE06-D3(BJ)": 6.03}, "band_edges_from_the_vacuum_eV": {"r²SCAN+rVV10": {"highest_filled": -10.25, "lowest_empty": -5.76}, "HSE06-D3(BJ)": {"highest_filled": -11.43, "lowest_empty": -5.4}}, "dipole_e_Å": 0.0, "positions_Å": "Ga44 1.17 7.77 14.68; F96 -0.48 7.32 15.37; F171 2.97 8.10 14.45; F172 1.01 9.45 15.44; F173 0.60 8.18 12.99; F175 1.55 5.98 14.48"}, {"state": "the surface with 1 N₂H₄ on its Ga atom", "formula": "Ga₄₈N₂H₄F₁₄₄", "other_starts_relaxed_by_dft_lie_higher_by_eV": [0.0, 0.23], "bonded_neighbours_Å": {"Ga44": "F96 1.90, F172 1.90, F171 1.91, F175 1.92, F173 1.93, N193 2.00"}, "bonds_that_tie_it_to_the_surface_Å": {"Ga44": [1.9, 1.9, 1.91, 1.92, 1.93]}, "ligands'_bonds_to_metal_atoms_Å": ["N₂H₄: N193–Ga44 2.00"], "rise_from_its_starting_place_Å": 0.24, "bader_charges_e": {"Ga44": 2.14, "N193": -0.86, "sum over the ligands": 0.23}, "gap_eV": {"r²SCAN+rVV10": 2.19, "HSE06-D3(BJ)": 3.38}, "band_edges_from_the_vacuum_eV": {"r²SCAN+rVV10": {"highest_filled": -7.57, "lowest_empty": -5.38}, "HSE06-D3(BJ)": {"highest_filled": -8.4, "lowest_empty": -5.02}}, "dipole_e_Å": 0.42, "positions_Å": "Ga44 1.27 7.70 14.92; F96 -0.53 7.24 15.28; F171 3.04 8.13 14.37; F172 0.93 9.53 15.30; F173 0.71 8.07 13.12; F175 1.59 5.88 14.39; N193 1.67 7.40 16.85; N194 0.86 8.11 17.83; H195 2.65 7.63 17.07; H196 1.54 6.40 17.05; H197 0.99 9.10 17.66; H198 -0.12 7.91 17.59"}, {"state": "N₂H₄", "formula": "N₂H₄", "other_starts_relaxed_by_dft_lie_higher_by_eV": [0.12], "bader_charges_e": {"N1": -0.69}}, {"state": "the surface without its Ga atom and 3 F", "formula": "Ga₄₇F₁₄₁", "other_starts_relaxed_by_dft_lie_higher_by_eV": [0.08, 0.1, 0.12, 0.19], "bonded_neighbours_Å": {"F170": "Ga40 1.77", "F172": "Ga44 1.72", "F95": "Ga15 1.73", "Ga47": "F180 1.72, F158 1.84, F173 1.89, F166 1.92, F76 1.93", "Ga44": "F172 1.72, F168 1.85, F169 1.89, F98 1.91, F171 1.92", "Ga45": "F179 1.72, F140 1.83, F127 1.86, F148 1.94, F167 1.97", "Ga31": "F174 1.86, F138 1.87, F141 1.90, F139 1.91, F137 1.92, F140 1.94"}, "gap_eV": {"r²SCAN+rVV10": 4.33, "HSE06-D3(BJ)": 5.87}, "dipole_e_Å": 0.64, "positions_Å": "Ga31 8.52 7.81 14.83; Ga44 1.09 4.17 14.93; Ga45 5.00 7.67 15.12; Ga47 1.45 11.27 14.92; F95 12.64 7.85 16.36; F170 0.66 8.26 12.97; F172 1.39 5.84 15.25"}, {"state": "GaF₃(N₂H₄)", "formula": "GaN₂H₄F₃", "bonded_neighbours_Å": {"Ga1": "F3 1.74, F4 1.75, F2 1.76, N5 2.04"}, "bader_charges_e": {"Ga1": 2.05, "F2": -0.74, "F3": -0.73, "F4": -0.74, "N5": -0.78}, "homo_lumo_gap_eV": {"r²SCAN+rVV10": 6.45, "HSE06-D3(BJ)": 7.23}, "positions_Å": "Ga1 7.41 8.59 9.61; F2 6.60 9.43 8.29; F3 6.46 7.48 10.55; F4 8.64 9.51 10.46; N5 8.61 7.42 8.45; N6 8.06 7.27 7.12; H7 8.70 6.49 8.86; H8 9.53 7.86 8.45; H9 7.53 8.11 6.94; H10 8.82 7.20 6.45"}, {"state": "GaF₃", "formula": "GaF₃", "bonded_neighbours_Å": {"Ga1": "F4 1.72, F2 1.72, F3 1.72"}, "bader_charges_e": {"Ga1": 2.07, "F4": -0.69}}, {"state": "the surface without its Ga atom and 3 F, with its other metal atoms free to change sites", "formula": "Ga₄₇F₁₄₁", "other_starts_relaxed_by_dft_lie_higher_by_eV": [0.74, 0.94, 0.95, 1.15, 1.26], "bonded_neighbours_Å": {"F172": "Ga45 1.95, Ga44 1.96", "Ga45": "F95 1.85, F170 1.86, F169 1.90, F172 1.95, F97 1.98, F96 1.99", "F169": "Ga45 1.90, Ga47 1.97", "F170": "Ga45 1.86, Ga40 1.89", "F95": "Ga45 1.85, Ga15 1.92", "Ga15": "F174 1.71, F179 1.89, F99 1.90, F177 1.91, F95 1.92", "Ga31": "F139 1.72, F138 1.84, F137 1.90, F166 1.91, F127 2.01", "Ga16": "F102 1.85, F101 1.87, F100 1.89, F177 1.90, F99 1.91, F98 1.93"}, "gap_eV": {"r²SCAN+rVV10": 4.44, "HSE06-D3(BJ)": 5.98}, "dipole_e_Å": 0.3}]}, "run_times": ["r²SCAN+rVV10 relaxation in our DFT code, with the learned potential PET-MAD choosing the steps, 15 runs (188 to 198 atoms): 59 to 362 s each on 16 vCPUs (AMD EPYC, AMD EPYC 9755, Intel Xeon).", "r²SCAN+rVV10 single point in our DFT code, with a search for lower electronic states, 15 runs (188 to 198 atoms): 98 to 409 s each on 16 vCPUs (AMD EPYC, AMD EPYC 9755, Intel Xeon).", "search for low forms with the learned potential PET-MAD and D3(BJ), 5 runs (188 to 198 atoms): 2,144 to 4,671 s each on 16 vCPUs (AMD EPYC, Intel Xeon).", "search for low forms with the learned potential PET-MAD and D3(BJ) (192 atoms): 2,441 s on 32 vCPUs (Intel Xeon).", "rev-vdW-DF2 single point in our DFT code, with a search for lower electronic states, 4 runs (188 to 198 atoms): 71 to 220 s each on 16 vCPUs (AMD EPYC, AMD EPYC 9755).", "RPBE single point in our DFT code, with a search for lower electronic states, 4 runs (188 to 198 atoms): 50 to 176 s each on 16 vCPUs (AMD EPYC, AMD EPYC 9755, Intel Xeon).", "HSE06-D3(BJ) single point in our DFT code, with a search for lower electronic states, 2 runs (188 to 192 atoms): 20 to 21 s each on one H200.", "ωB97M-V single point in our DFT code, with a search for lower electronic states (192 atoms): 58 s on one H200.", "HSE06-D3(BJ) single point in our DFT code, with a search for lower electronic states, 2 runs (188 to 198 atoms): 21 to 24 s each on one H100.", "ωB97M-V single point in our DFT code, with a search for lower electronic states, 3 runs (188 to 198 atoms): 59 to 66 s each on one H100.", "search for a molecule's low forms with the learned potential OrbMol-v2, 3 runs (4 to 10 atoms): 16 to 27 s each on 8 vCPUs (AMD EPYC).", "r²SCAN+rVV10 relaxation of a molecule in our DFT code, with the learned potential OrbMol-v2 choosing the steps, 4 runs (4 to 10 atoms): 16 to 35 s each on 16 vCPUs (AMD EPYC).", "r²SCAN+rVV10 single point of a molecule in our DFT code, with a search for lower electronic states, 4 runs (4 to 10 atoms): 27 to 37 s each on 8 vCPUs (AMD EPYC).", "rev-vdW-DF2 single point of a molecule in our DFT code, with a search for lower electronic states, 3 runs (4 to 10 atoms): 20 to 45 s each on 8 vCPUs (AMD EPYC).", "RPBE single point of a molecule in our DFT code, with a search for lower electronic states, 3 runs (4 to 10 atoms): 10 to 24 s each on 8 vCPUs (AMD EPYC).", "HSE06-D3(BJ) single point of a molecule in our DFT code, with a search for lower electronic states, 2 runs (4 to 6 atoms): 21 to 23 s each on 8 vCPUs (AMD EPYC).", "ωB97M-V single point of a molecule in our DFT code, with a search for lower electronic states, 2 runs (4 to 6 atoms): 61 to 74 s each on 8 vCPUs (AMD EPYC).", "HSE06-D3(BJ) single point of a molecule in our DFT code, with a search for lower electronic states (10 atoms): 10 s on one H100.", "ωB97M-V single point of a molecule in our DFT code, with a search for lower electronic states (10 atoms): 16 s on one H100.", "r²SCAN+rVV10 single point of the bulk crystal in our DFT code, with a search for lower electronic states (8 atoms): 5 s on 16 vCPUs (AMD EPYC).", "rev-vdW-DF2 single point of the bulk crystal in our DFT code, with a search for lower electronic states (8 atoms): 5 s on 16 vCPUs (AMD EPYC).", "RPBE single point of the bulk crystal in our DFT code, with a search for lower electronic states (8 atoms): 4 s on 16 vCPUs (AMD EPYC).", "HSE06-D3(BJ) single point of the bulk crystal in our DFT code, with a search for lower electronic states (8 atoms): 56 s on 16 vCPUs (AMD EPYC).", "ωB97M-V single point of the bulk crystal in our DFT code, with a search for lower electronic states (8 atoms): 18 s on one H200."]}